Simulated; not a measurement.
{"formula": "La2YMgN", "space_group": "P4/mmm", "property": "orbital make-up of the electronic states", "method": {"name": "r²SCAN+rVV10, with Löwdin's projections of the states", "program": "our DFT code", "known_error": "In our tests on 61 crystals, our DFT code and VASP agreed within 0.05 eV on a centre and 1 point on a share nine times in ten, but another choice of orbitals often changes a share by 10 to 60% of itself, and typically moves a centre by 0.1 eV, or by 0.3 for an early metal's d and 0.7 for a metal's p."}, "notes": ["Our DFT code projects the states on free atoms' orbitals, made orthogonal by Löwdin's method, and our own script averages over energy, so counts and shares are approximate.", "A shell's centre is the mean energy of the middle 80% of its filled states, over all its element's atoms, and its marks are the means around their 10% and 90% points. Its count includes its share of the bonds, so a formally empty shell has one too.", "What a shell has below the lowest energy that is counted, as in the 2s bands of N, O and F, is left out, so its count can be short.", "Energies are from the Fermi level, and states are counted down to −12 eV. A shell may have gaps between its marks, so its centre is a mean and needn't be a level. Weight in a distant band can pull a mark far out, and the centre too.", "Densities of states are of both spins, and are converged to about 5%, except beside narrow peaks and in dips. Those at the Fermi level are averaged over about 0.1 eV, so beside a steep edge they take in its tail.", "The rest of the states lies in shells that aren't named, such as most elements' outer s, or in no orbital, as between the atoms. Most metals' empty p shells aren't projected on, so their neighbours' counts and shares take in part of that weight.", "The d shells of La and Y are wide enough to take in part of the neighbours' states, so their weight in the filled states and at the Fermi level can be too high.", "The f shell of La is empty in the free atom, so its count is mixed in from other states, and its weight in the filled states and at the Fermi level depends much on the projection."], "values": {"filled_shells": {"La 5d": {"electrons_per_atom": 2.3, "centre_eV": -1.34, "lower_mark_eV": -3.5, "upper_mark_eV": -0.2}, "La 4f": {"electrons_per_atom": 0.1, "centre_eV": -1.74, "lower_mark_eV": -3.5, "upper_mark_eV": -0.2}, "Y 4d": {"electrons_per_atom": 1.8, "centre_eV": -1.49, "lower_mark_eV": -3.7, "upper_mark_eV": -0.2}, "N 2p": {"electrons_per_atom": 4.0, "centre_eV": -3.07, "lower_mark_eV": -4.1, "upper_mark_eV": -2.1}}, "states_at_the_fermi_level_per_eV_per_atom": 0.83, "mean_states_per_eV_per_atom_in_ranges_from_the_fermi_level": {"−1.5 to 0 eV": 0.74, "−0.3 to 0 eV": 0.75, "0 to 0.3 eV": 0.79, "0 to 1.5 eV": 0.86}, "shares_at_the_fermi_level_percent": {"La 5d": 62, "Y 4d": 20, "La 4f": 4, "N 2p": 1, "the rest": 13}, "states_at_the_fermi_level_per_eV_per_atom_of_its_element": {"La 5d": 1.29, "La 4f": 0.077, "Y 4d": 0.83, "N 2p": 0.045}}, "structure": {"cell": {"a": 5.226, "c": 4.77}, "sites": [["La", "2e", 0, 0.5, 0.5], ["Y", "1a", 0, 0, 0], ["Mg", "1c", 0.5, 0.5, 0], ["N", "1b", 0, 0, 0.5]], "relaxed_in": "r²SCAN+rVV10", "starting_structure": "a calculated one from the Alexandria database"}, "ground_state": {"method": "r²SCAN+rVV10", "program": "our DFT code", "energy_above_hull_meV_per_atom": 108, "magnetic_order": "none"}, "notes_on_the_results": {"notes": ["Within 1.5 eV of the Fermi level the density of states, per eV and atom and averaged over about 0.1 eV, is highest (1.54) at the upper end of that range. Within 1.5 eV of the Fermi level it is lowest (0.27) at the lower end of that range."]}, "run_times": {"this_property": ["Our DFT code, r²SCAN+rVV10 single point with density of states (5 atoms, 392 k-points, 2,366-point k-mesh for the density of states): 9 s on 16 vCPUs (Intel Xeon)."]}}